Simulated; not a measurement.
{"material": "amorphous Pr₀.₅Si₀.₅O₁.₀₇N₀.₄₆ on GaN", "family": "amorphous insulators on GaN and silicon carbide", "design": {"channel": "GaN", "host": "Si", "guest": "Pr", "share": 0.5, "nitrogen": 0.3}, "what": "one cell of amorphous Pr₀.₅Si₀.₅O₁.₀₇N₀.₄₆", "formula": "Pr21N19O45Si21", "method": "Quenched from the melt with the learned potential PET-MAD, which also gave the vibrations, and relaxed with its cell in r²SCAN (our DFT code). The gap with vibrations is from one snapshot, so its difference from the gap at rest is noisy. A gap is at Γ. It passes over one filled level for every 20 anions, and up to as many empty ones that are spread over fewer than ten atoms. The optical permittivity is from r²SCAN in VASP.", "check_against_measurements": {"summary": "Barriers for holes were compared with 18 photoemission values from three groups, mostly of simple oxides on GaN. A change of insulator within one group's values was 0.63 eV off, against 1.03 eV for predicting no change, but among the metal oxides alone it was hardly better than predicting no change. Barriers for electrons failed the same check (1.6 eV off, no better than no change), and oxynitrides, the interface's own dipole and the other properties are unchecked.", "properties": {"barrier for holes": {"bar": "missed, with an error in a change of 0.63 eV, where 0.5 was allowed and predicting no change gives 1.03", "least_change_taken_as_resolved": "0.65 eV"}}, "failed": {"barrier for electrons": "an error in a change of 1.63 eV, against a bar of 0.50 and 1.60 for predicting no change"}}, "known_limit": "Against 12 measured cases on GaN and SiC, ten of this method's conduction edges were within about 0.8 eV, as often high as low. MgO's was about 3 eV too low, and that of an oxide of Al and Ti 1.5 eV too high. So a change in the barrier for electrons between insulators was no better than predicting none. Where our DFT code holds a lanthanide's 4f shell in the core, it uses pslibrary's PAW files with an added f projector. That projector was set by agreement with VASP, so a repeat in VASP isn't wholly independent.", "caveats": ["The learned potential treated Pr as La. DFT has Pr with its 4f shell in the core, so the edges leave out any 4f levels.", "By our own rule, a cell is partly crystallised if its cations' strongest Bragg peak is over half a perfect crystal's. Glassy ones have 0.15 to 0.4 of it, and some lie between.", "The hybrid's gaps of these glasses can miss those of real films by about 2 eV either way. Silica's is 9.9 eV against a measured 8.9 (Afanas'ev and Stesmans, 2000), and MgO's barriers on GaN are 2.3 eV for holes and 0.1 for electrons, against a measured 1.2 and 2.8 (Supardan and colleagues, 2019)."], "quench_ps": 14.1, "partly_crystallised": false, "density_g_cm3": 4.942, "optical_permittivity_zz": 3.833, "gap_ev": {"r2scan": 3.397, "hse06": 4.218, "dielectric_dependent_pbe0": 5.038, "dielectric_dependent_pbe0_with_vibrations": 5.104}, "cations": {"Pr": {"anions_around": 7.095, "median_bond_angstrom": 2.521}, "Si": {"anions_around": 3.952, "median_bond_angstrom": 1.669}}, "largest_force_left_ev_angstrom": 0.049, "structure_from_learned_potential": {"lattice_angstrom": [[11.618, 0.0, 0.0], [0.0, 11.618, 0.0], [0.0, 0.0, 11.618]], "sites_fractional": [["O", 0.2066, 0.8428, 0.4163], ["Pr", 0.154, 0.9113, 0.631], ["Si", 0.8263, 0.9825, 0.4941], ["Si", 0.2143, 0.7102, 0.4693], ["Pr", 0.1968, 0.6655, 0.7935], ["Pr", 0.0089, 0.1737, 0.5804], ["O", 0.6788, 0.5196, 0.5646], ["O", 0.9544, 0.5372, 0.0502], ["O", 0.6627, 0.3023, 0.587], ["N", 0.0716, 0.6726, 0.4716], ["O", 0.9684, 0.2689, 0.3892], ["O", 0.4726, 0.7004, 0.9884], ["Si", 0.3621, 0.4519, 0.7467], ["Si", 0.6604, 0.3958, 0.4859], ["N", 0.4821, 0.4664, 0.0073], ["Si", 0.4272, 0.3295, 0.964], ["Pr", 0.8997, 0.5337, 0.8512], ["Si", 0.7357, 0.6457, 0.6004], ["Pr", 0.8579, 0.8724, 0.7512], ["Pr", 0.4315, 0.893, 0.7716], ["O", 0.1616, 0.068, 0.774], ["O", 0.7443, 0.9608, 0.6085], ["O", 0.6295, 0.1508, 0.115], ["N", 0.8585, 0.6572, 0.2393], ["N", 0.8112, 0.1906, 0.9857], ["Pr", 0.0361, 0.1623, 0.1818], ["Si", 0.9277, 0.6636, 0.1055], ["N", 0.3476, 0.2441, 0.0483], ["O", 0.7148, 0.1739, 0.7732], ["Si", 0.9949, 0.6395, 0.5943], ["N", 0.9403, 0.1179, 0.7931], ["O", 0.6438, 0.7439, 0.5544], ["Si", 0.7431, 0.2361, 0.1038], ["O", 0.0924, 0.4653, 0.8288], ["O", 0.859, 0.7307, 0.0028], ["Si", 0.27, 0.4947, 0.3348], ["N", 0.9646, 0.9562, 0.5325], ["Pr", 0.1514, 0.8847, 0.0511], ["Si", 0.3607, 0.1846, 0.1772], ["N", 0.0053, 0.7127, 0.7171], ["O", 0.2421, 0.1468, 0.2425], ["O", 0.8585, 0.6513, 0.5328], ["N", 0.338, 0.3539, 0.848], ["Si", 0.8321, 0.2346, 0.3671], ["Pr", 0.4452, 0.6718, 0.2018], ["O", 0.2789, 0.5964, 0.9759], ["O", 0.134, 0.4763, 0.3055], ["O", 0.0909, 0.08, 0.9883], ["N", 0.6382, 0.5948, 0.1357], ["Pr", 0.1508, 0.4954, 0.096], ["Si", 0.715, 0.6487, 0.2419], ["O", 0.1832, 0.0959, 0.5162], ["O", 0.7743, 0.3664, 0.4057], ["N", 0.1381, 0.2876, 0.6815], ["O", 0.2709, 0.7253, 0.599], ["O", 0.2451, 0.4926, 0.6708], ["Si", 0.6501, 0.8172, 0.4257], ["Pr", 0.6551, 0.0357, 0.2681], ["O", 0.6679, 0.8959, 0.8444], ["Pr", 0.6129, 0.1091, 0.5992], ["Si", 0.442, 0.9361, 0.1039], ["O", 0.0555, 0.7182, 0.1333], ["O", 0.7509, 0.6585, 0.7371], ["O", 0.5721, 0.887, 0.1286], ["Pr", 0.608, 0.0821, 0.9251], ["N", 0.6225, 0.7044, 0.335], ["O", 0.0846, 0.3173, 0.0741], ["O", 0.2561, 0.8433, 0.827], ["O", 0.0565, 0.9578, 0.205], ["O", 0.4272, 0.9689, 0.9709], ["O", 0.6958, 0.5177, 0.9272], ["Pr", 0.3208, 0.0104, 0.3968], ["Si", 0.415, 0.5833, 0.9377], ["Pr", 0.3158, 0.1819, 0.6524], ["Si", 0.0476, 0.0443, 0.8567], ["O", 0.0221, 0.9077, 0.8686], ["N", 0.4218, 0.5801, 0.7901], ["O", 0.4428, 0.2597, 0.265], ["O", 0.3293, 0.5046, 0.2092], ["N", 0.3076, 0.6212, 0.399], ["N", 0.788, 0.1222, 0.4503], ["O", 0.4844, 0.087, 0.7507], ["O", 0.5467, 0.2749, 0.9127], ["N", 0.0078, 0.4902, 0.6077], ["Pr", 0.1622, 0.2622, 0.9011], ["Pr", 0.6364, 0.3786, 0.7732], ["Pr", 0.4533, 0.5771, 0.5407], ["Si", 0.8365, 0.2071, 0.8449], ["N", 0.8147, 0.2032, 0.228], ["O", 0.4325, 0.0533, 0.1888], ["O", 0.6908, 0.3684, 0.1034], ["O", 0.5491, 0.917, 0.4199], ["N", 0.5373, 0.4163, 0.4183], ["O", 0.4388, 0.1962, 0.4773], ["Pr", 0.9873, 0.8312, 0.3442], ["Pr", 0.9622, 0.4855, 0.397], ["N", 0.7763, 0.8865, 0.3901], ["O", 0.3152, 0.3847, 0.4116], ["Pr", 0.6648, 0.7386, 0.9556], ["Si", 0.6285, 0.4788, 0.0468], ["Si", 0.1133, 0.4268, 0.6886], ["Si", 0.438, 0.3127, 0.3944], ["O", 0.4485, 0.4008, 0.6489], ["O", 0.3482, 0.9709, 0.6049], ["O", 0.8467, 0.3451, 0.8058], ["O", 0.3411, 0.8511, 0.1533]]}, "structure_after_r2scan": {"lattice_angstrom": [[11.587, 0.613, -0.11], [0.613, 11.412, 0.193], [-0.11, 0.193, 11.561]], "sites_fractional": [["O", 0.1902, 0.8322, 0.4017], ["Pr", 0.1635, 0.9143, 0.6066], ["Si", 0.8231, 0.9975, 0.5004], ["Si", 0.187, 0.6961, 0.4545], ["Pr", 0.1732, 0.6822, 0.7881], ["Pr", 0.0101, 0.1833, 0.6073], ["O", 0.6338, 0.5473, 0.5429], ["O", 0.9574, 0.5298, 0.0514], ["O", 0.6648, 0.3312, 0.5915], ["N", 0.0442, 0.673, 0.4608], ["O", 0.9564, 0.2778, 0.4246], ["O", 0.4805, 0.7246, 0.9345], ["Si", 0.3554, 0.4391, 0.7727], ["Si", 0.6464, 0.4167, 0.4778], ["N", 0.4838, 0.4932, 0.0306], ["Si", 0.4378, 0.3545, 0.987], ["Pr", 0.8932, 0.5323, 0.8495], ["Si", 0.7133, 0.6479, 0.5933], ["Pr", 0.8581, 0.8828, 0.7792], ["Pr", 0.4482, 0.886, 0.7573], ["O", 0.1542, 0.056, 0.7553], ["O", 0.7533, 0.975, 0.6211], ["O", 0.6702, 0.1331, 0.1072], ["N", 0.8557, 0.6904, 0.2132], ["N", 0.8627, 0.2055, 0.0063], ["Pr", 0.0367, 0.16, 0.1507], ["Si", 0.9355, 0.6672, 0.0876], ["N", 0.4024, 0.2291, 0.0529], ["O", 0.7094, 0.1791, 0.8124], ["Si", 0.9751, 0.6365, 0.5883], ["N", 0.9312, 0.0929, 0.7998], ["O", 0.6402, 0.7754, 0.5621], ["Si", 0.7661, 0.2297, 0.1103], ["O", 0.0906, 0.4864, 0.8364], ["O", 0.8708, 0.7298, 0.9672], ["Si", 0.2479, 0.4722, 0.3227], ["N", 0.9679, 0.9739, 0.5167], ["Pr", 0.1781, 0.8596, 0.0558], ["Si", 0.3767, 0.1775, 0.1837], ["N", 0.9754, 0.7137, 0.7081], ["O", 0.254, 0.1542, 0.2371], ["O", 0.8372, 0.6339, 0.5271], ["N", 0.3166, 0.3893, 0.901], ["Si", 0.8295, 0.2449, 0.3794], ["Pr", 0.446, 0.6197, 0.2232], ["O", 0.2824, 0.6388, 0.9749], ["O", 0.1153, 0.4579, 0.2876], ["O", 0.1107, 0.0565, 0.9779], ["N", 0.6427, 0.5954, 0.1505], ["Pr", 0.1623, 0.4766, 0.0529], ["Si", 0.7188, 0.668, 0.2413], ["O", 0.1806, 0.0975, 0.5029], ["O", 0.759, 0.388, 0.3952], ["N", 0.1562, 0.2833, 0.7088], ["O", 0.2458, 0.7046, 0.5853], ["O", 0.2416, 0.4929, 0.6856], ["Si", 0.6453, 0.8341, 0.425], ["Pr", 0.6428, 0.0727, 0.2951], ["O", 0.6547, 0.9097, 0.8495], ["Pr", 0.6242, 0.1393, 0.6325], ["Si", 0.4461, 0.9245, 0.112], ["O", 0.0635, 0.7106, 0.1078], ["O", 0.7255, 0.6199, 0.73], ["O", 0.5839, 0.8907, 0.1034], ["Pr", 0.5697, 0.0933, 0.9412], ["N", 0.6303, 0.7166, 0.3413], ["O", 0.1299, 0.2887, 0.0397], ["O", 0.2734, 0.837, 0.7856], ["O", 0.077, 0.957, 0.1984], ["O", 0.3861, 0.9765, 0.9905], ["O", 0.6988, 0.5238, 0.9399], ["Pr", 0.3202, 0.9816, 0.3758], ["Si", 0.4168, 0.6062, 0.9282], ["Pr", 0.3158, 0.1759, 0.616], ["Si", 0.0588, 0.0243, 0.8513], ["O", 0.0519, 0.8818, 0.8671], ["N", 0.4289, 0.5607, 0.7877], ["O", 0.4626, 0.242, 0.2728], ["O", 0.3176, 0.4713, 0.2025], ["N", 0.2805, 0.5979, 0.3863], ["N", 0.7662, 0.1439, 0.4624], ["O", 0.4549, 0.0941, 0.7604], ["O", 0.5479, 0.3074, 0.9101], ["N", 0.0108, 0.4852, 0.6098], ["Pr", 0.2405, 0.1943, 0.9072], ["Pr", 0.6375, 0.4139, 0.7749], ["Pr", 0.4053, 0.5498, 0.557], ["Si", 0.8424, 0.204, 0.8611], ["N", 0.8341, 0.2053, 0.2418], ["O", 0.4445, 0.0388, 0.2011], ["O", 0.6872, 0.3593, 0.1112], ["O", 0.5349, 0.9339, 0.4033], ["N", 0.5177, 0.4264, 0.4071], ["O", 0.4725, 0.197, 0.4859], ["Pr", 0.9761, 0.8512, 0.3346], ["Pr", 0.9531, 0.4848, 0.3943], ["N", 0.7663, 0.9076, 0.3976], ["O", 0.3058, 0.3604, 0.4116], ["Pr", 0.6665, 0.7523, 0.9775], ["Si", 0.6359, 0.4853, 0.0576], ["Si", 0.1165, 0.4274, 0.7063], ["Si", 0.4435, 0.3083, 0.3951], ["O", 0.4321, 0.3627, 0.6776], ["O", 0.3605, 0.9552, 0.5792], ["O", 0.8474, 0.3385, 0.8002], ["O", 0.3692, 0.8298, 0.177]]}, "run_times": ["r²SCAN and HSE06 on the channel's crystal in our DFT code (4 atoms): 11 s on 16 vCPUs (Intel Xeon).", "melt, quench and vibrations of the glass with PET-MAD, 6 runs (106 atoms): 2,339 to 2,824 s each on 4 vCPUs (AMD EPYC).", "r²SCAN relaxation of the glass in our DFT code, 6 runs (106 atoms): 173 to 941 s each on 16 vCPUs (AMD EPYC, Intel Xeon).", "levels of the glass in our DFT code, once with HSE06 and twice with dielectric-dependent PBE0, 6 runs (106 atoms): 170 to 222 s each on 16 vCPUs (AMD EPYC).", "melt and quench of the insulator on the channel with PET-MAD, 10 runs (287 atoms): 874 to 1,986 s each on 16 vCPUs (AMD EPYC, Intel Xeon).", "r²SCAN relaxation of the stack in our DFT code, 10 runs (377 atoms): 441 to 868 s each on 16 vCPUs (AMD EPYC)."]}